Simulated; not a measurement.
{"formula": "SrCaMnGaO5", "space_group": "C2", "property": "piezoelectric response", "method": {"name": "r²SCAN+U (U = 1.7 eV on Mn), from the Berry phases and stresses of strained cells, the Born charges and the vibrations at Γ, at 0 K, with those charges from Berry phases, and with the electronic permittivity in HSE06, in its magnetic order", "program": "dft", "known_error": "In our tests of r²SCAN on three crystals like wurtzite, d₃₃ was 2 to 20% from the measured one, and a soft crystal's coefficients, or those whose electrons' and atoms' parts largely cancel, can be much further off; none of those tests was on a magnet."}, "notes": ["The coefficients are the independent ones of one domain, in Voigt's notation, with x along a and y in the plane of a and b. e is for a held strain, and d for a free crystal. Both change sign in the inverted crystal.", "The remaining notes are on the crystal's structure and ground state.", "In our tests on oxides, the gap in r²SCAN with a U missed measured ones by 0.5 eV on average, and was about as often too wide as too narrow.", "r²SCAN+U can choose the wrong magnetic order, or give one to a crystal that really has none."], "caution": "Some of these results are doubtful; see the notes after them.", "values": {"largest_longitudinal_e_C_per_m2": 0.95, "largest_longitudinal_d_pC_per_N": 6.0, "largest_shear_d_pC_per_N": 9.3, "size_of_hydrostatic_d_pC_per_N": 1.3, "largest_longitudinal_g_mV_m_per_N": 42.4, "largest_thickness_coupling_k2_percent": 2.8, "largest_shear_thickness_coupling_k2_percent": 3.9, "largest_clamped_film_e31f_C_per_m2": 0.78, "largest_harvesting_figure_GPa": 4.4, "e_C_per_m2": {"e14": -0.09, "e16": -0.27, "e21": -0.33, "e22": 0.95, "e23": -0.11, "e25": -0.14, "e34": -0.04, "e36": -0.09}, "d_pC_per_N": {"d14": -1.4, "d16": -3.9, "d21": -4.3, "d22": 6.0, "d23": -0.5, "d25": -3.4, "d34": -0.5, "d36": -1.3}, "elastic_constants_GPa": {"C11": 204, "C12": 90.2, "C13": 102, "C22": 231, "C23": 76.4, "C33": 217, "C44": 65.6, "C55": 66.9, "C66": 67.5, "C15": -14.1, "C25": 4.9, "C35": 10.1, "C46": 1.3}}, "structure": {"cell": {"a": 16.668, "b": 5.318, "c": 5.486, "beta": 108.98}, "sites": [["Sr", "4c", 0.1153, 0, 0.0989], ["Ca", "4c", 0.1075, 0.5091, 0.6303], ["Mn", "2a", 0, 0.497, 0], ["Mn", "2b", 0, 0.9973, 0.5], ["Ga", "4c", 0.2498, 0.0369, 0.6825], ["O", "4c", 0.0076, 0.2517, 0.2631], ["O", "4c", 0.0076, 0.7443, 0.258], ["O", "4c", 0.1441, 0.9514, 0.6841], ["O", "4c", 0.1464, 0.4844, 0.076], ["O", "4c", 0.2398, 0.3871, 0.6173]], "relaxed_in": "r²SCAN+U (U = 1.7 eV on Mn)", "starting_structure": "a calculated one from the Materials Project"}, "ground_state": {"method": "r²SCAN+U", "program": "dft", "energy_above_hull_meV_per_atom": 1, "magnetic_order": "ferrimagnetic"}, "notes_on_the_results": {"notes": ["Those differ slightly, which adds to the error of any difference between the runs, and can by itself fail a check.", "Perturbation theory here doesn't take r²SCAN with spin, so the electronic permittivity, on which k² and g rest in part, is HSE06's. The field's k-mesh was a little too coarse. So HSE06's response is corrected by half of the change that PBEsol+U shows from that mesh to a converged one, since HSE06's electronic permittivity changed by about that share in our tests. Uncorrected, the mean electronic permittivity is 3.88. In our tests HSE06's electronic permittivity was 5% below the measured one in MnO, and 7 to 25% below PBEsol+U's in four oxides.", "The longitudinal e is largest in size along b, at +0.95 C/m². Of that, −0.27 comes from the electrons with the atoms held, and +1.22 from the atoms' shifts.", "A plate's most nearly longitudinal thickness vibration has a coupling k² of up to 2.8%, with the plate's normal along b. Along it, the static permittivity with the cell held is 15.2, and the stiffness against stretching is 231 GPa. A shear thickness vibration's k² is up to 3.9%, with the normal along (x, y, z) = (0.55, 0.83, 0.14). Its motion is along (x, y, z) = (0.81, −0.52, 0.27), with an e of 0.56 C/m² in size and a stiffness at zero field of 61.6 GPa. The static permittivity along that normal is 14.3.", "In a film that its substrate holds in the plane, the transverse coefficient e₃₁,f, which is the charge on its faces for a stretch in the plane, is up to 0.78 C/m² in size, with the film's normal along b. With that normal, e₃₁,f is −0.78 C/m² for a stretch along (x, y, z) = (0.91, 0.00, 0.43), against −0.35 for one across that. Of the −0.78, +0.24 comes from the electrons with the atoms held, and −1.02 from the atoms' shifts. The harvesting figure e₃₁,f²/ε is up to 4.4 GPa, with the normal along b, where the film's relative permittivity is 15.6.", "In size, the largest longitudinal d is 6.0 pC/N, along b. The largest voltage coefficient g of a plate with electrodes on its faces, which is d over the free crystal's permittivity, both along its normal, is 42.4 mV m/N, along b. The largest shear coefficient of any cut is 9.3 pC/N in size, with the field along (x, y, z) = (0.50, 0.85, 0.19), and the shear in a plane that contains the field. The hydrostatic coefficient, which is the polarisation that an equal pressure on all sides gives, is 1.3 pC/N in size. For a field along the polar axis, in whichever sense gives the larger result, the least of the three principal strain coefficients is −4.9 pC/N.", "For comparison, the crystal was relaxed again and calculated wholly in PBEsol, with a U of 3.9 eV on Mn. Its volume there is 0.8% smaller. Its gap on the k-mesh is then 1.22 eV. That gives a largest longitudinal e of 1.01 C/m² and d of 6.7 pC/N. That relaxation, and any run in PBEsol with phonons or Berry phases, count in this record's times, but not in its values.", "The remaining notes are on the crystal's structure and ground state.", "Its opposed Mn moments are equal, as in an antiferromagnet, and it counts as ferrimagnetic only because no symmetry relates their sites.", "Against the structure on which the magnetic orders were first compared, the lowest one's relaxation strains the crystal by up to 2.4% and shifts atoms by up to 0.05 Å."]}, "run_times": {"this_property": ["r²SCAN+U finite-difference Γ-point phonons with their ground state (18 atoms, 64 k-points, spin-polarised): 12 min on 16 vCPUs (Intel Xeon).", "r²SCAN+U single point with Berry-phase polarisation, 64 runs (18 atoms, spin-polarised): from 40 s (6×6×6 k-mesh) to 2.3 min (294 k-points) on 16 vCPUs, summing to 76 min.", "HSE06 single point (18 atoms, 24 k-points, spin-polarised): 6.2 min on 16 vCPUs (Intel Xeon).", "HSE06 DFPT permittivity and Born charges with their ground state (18 atoms, 24 k-points, spin-polarised): 20 min on 32 vCPUs (Intel Xeon).", "PBEsol+U single point, 6 runs (18 atoms, spin-polarised): from 8 s (24 k-points, light settings) to 47 s (36 k-points) on 4 vCPUs, summing to 2.1 min.", "PBEsol+U single point, 2 runs (18 atoms, 200 k-points, spin-polarised): 14 to 42 s each on 16 vCPUs.", "PBEsol+U search for the lowest filling of the orbitals, 3 runs (18 atoms, 15 k-points, spin-polarised, light settings): 8 to 24 s each on 4 vCPUs, summing to 47 s.", "PBEsol+U single point with band energies, 6 runs (18 atoms, 200 k-points, spin-polarised): from 16 s (bands at 11 k-points) to 96 s (bands at 106 k-points) on 16 vCPUs, summing to 4.3 min.", "PBEsol+U DFPT permittivity and Born charges with their ground state (18 atoms, 24 k-points, spin-polarised): 2.0 min on 16 vCPUs (Intel Xeon).", "PBEsol+U DFPT permittivity and Born charges with their ground state (18 atoms, 96 k-points, further k-points of its own for the field's response, spin-polarised): 2.6 min on 16 vCPUs (Intel Xeon).", "PBEsol+U relaxation (18 atoms, 36 k-points, spin-polarised, 5 steps): 9 s on 16 vCPUs (AMD EPYC).", "PBEsol+U DFPT Γ-point phonons, permittivity and Born charges with their ground state (18 atoms, 96 k-points, further k-points of its own for the field's response, spin-polarised): 5.0 min on 16 vCPUs (Intel Xeon).", "PBEsol+U single point with Berry-phase polarisation, 9 runs (18 atoms, 294 k-points, spin-polarised): 26 to 90 s each on 16 vCPUs (Intel Xeon), summing to 8.7 min.", "Together these used 42 vCPU-hours."]}}